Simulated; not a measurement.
{"formula": "CuTa2O6", "space_group": "Immm", "property": "electric field gradients and quadrupole couplings", "method": {"name": "r²SCAN+U (U = 3 eV on Cu)", "program": "dft", "known_error": "In our tests on 74 crystals, none a known magnet or with a U, 83 quadrupole couplings lay typically 10% from the measured ones, but small ones can be far off, and in four salts with nearly degenerate d orbitals Fe's Mössbauer splittings were mostly 1.6 to 3 times too large."}, "notes": ["The gradients are for atoms at rest. Vzz is the tensor's principal value of largest size. A coupling is the size of eQVzz/h, for the isotope's tabulated quadrupole moment Q (Stone, IAEA, INDC(NDS)-0833, 2021). A site's number counts its element's sites in the structure's order.", "Spin–orbit coupling is left out, which can move the gradients at and beside Ta. In our tests it moved some heavy elements' by next to nothing, and Bi's in Bi₂Se₃ by over half.", "The gradients are those of the magnetic state, whose order, uneven filling of the orbitals or slight distortion can give a site a gradient or an asymmetry that the structure's symmetry forbids. Where it makes a site's atoms differ, the largest is given. An NQR line leaves out the hyperfine field of that order, which would split it.", "The remaining notes are on the crystal's structure and ground state.", "In our tests on ten oxides and oxychlorides of divalent Cu, the gap in r²SCAN with a U missed measured ones by 0.4 eV on average, and was from 1.0 too narrow to 0.4 too wide.", "r²SCAN+U can choose the wrong magnetic order, or give one to a crystal that really has none."], "caution": "The crystal's structure or ground state is in some doubt; see the notes after the results.", "structure": {"cell": {"a": 7.46, "b": 7.554, "c": 7.563}, "sites": [["Cu", "2a", 0, 0, 0], ["Cu", "2c", 0.5, 0.5, 0], ["Ta", "8k", 0.25, 0.25, 0.25], ["O", "8l", 0, 0.3028, 0.2056], ["O", "8m", 0.1926, 0, 0.1784], ["O", "8n", 0.3128, 0.3153, 0]], "relaxed_in": "r²SCAN+U (U = 3 eV on Cu)", "starting_structure": "a calculated one from the Materials Project"}, "values": {"sites": {"Cu1": {"Vzz_1e21_V_per_m2": -12.6, "asymmetry": 0.03, "Vzz_axis": "along b", "isotope": "63Cu", "quadrupole_coupling_size_MHz": 67.0, "highest_NQR_line_MHz": 33.5}, "Cu2": {"Vzz_1e21_V_per_m2": -11.9, "asymmetry": 0.0, "Vzz_axis": "along c", "isotope": "63Cu", "quadrupole_coupling_size_MHz": 63.3, "highest_NQR_line_MHz": 31.6}, "Ta": {"Vzz_1e21_V_per_m2": -29.5, "asymmetry": 0.24, "isotope": "181Ta", "quadrupole_coupling_size_MHz": 2258, "highest_NQR_line_MHz": 481}, "O1": {"Vzz_1e21_V_per_m2": -0.8, "asymmetry": 0.68, "isotope": "17O", "quadrupole_coupling_size_MHz": 0.496, "highest_NQR_line_MHz": 0.138}, "O2": {"Vzz_1e21_V_per_m2": -4.14, "asymmetry": 0.63, "isotope": "17O", "quadrupole_coupling_size_MHz": 2.56, "highest_NQR_line_MHz": 0.721}, "O3": {"Vzz_1e21_V_per_m2": -5.51, "asymmetry": 0.64, "isotope": "17O", "quadrupole_coupling_size_MHz": 3.41, "highest_NQR_line_MHz": 0.957}}}, "ground_state": {"method": "r²SCAN+U", "program": "dft", "energy_above_hull_meV_per_atom": 18, "magnetic_order": "antiferromagnetic"}, "notes_on_the_results": {"notes": ["By Löwdin's projections, Cu1's d orbitals hold 9.27 electrons, and dxy + dx²−y² − (dxz + dyz)/2 − dz² is −0.65, with z along the axis of Vzz; Cu2's d orbitals hold 9.27 electrons, and dxy + dx²−y² − (dxz + dyz)/2 − dz² is −0.65, with z along the axis of Vzz. These counts move charge from anions to cations, so they compare only between sites with like neighbours, and to about 0.03 electron. A positive imbalance makes Vzz more positive, but uneven p orbitals, which aren't counted, often outweigh it.", "The remaining notes are on the crystal's structure and ground state.", "The crystal lies 18 meV per atom above another structure of this formula, one from OQMD in space group Pmmm.", "The electrons with a U may settle in several states, and this is the lowest that a search found in this cell."]}, "run_times": {"this_property": ["r²SCAN+U single point with electric field gradients (36 atoms, 96 k-points, spin-polarised): 38 s on 16 vCPUs (AMD EPYC).", "r²SCAN+U single point (36 atoms, 96 k-points, spin-polarised): 51 s on 16 vCPUs (AMD EPYC).", "Together these used 24 vCPU-minutes."]}}